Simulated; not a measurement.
{"material": "amorphous Sn₆₈In₃₂ oxide", "family": "amorphous oxide semiconductors", "design": {"base": "Sn", "second": "In", "second_percent": 32, "third": null, "third_percent": 0, "fourth": null, "fourth_percent": 0}, "nominal_atomic_percent": {"In": 11.27, "O": 64.79, "Sn": 23.94}, "method": "One cell of this glass, which learned potentials quenched from the melt and DFT then relaxed. One cell's values scatter about the glass's. Springs kept the hot anions from pairing. So fast a quench leaves more disorder than a real glass has, and the composition may really crystallise or unmix. VASP then calculated the cells in r²SCAN+rVV10 at one k-point, without spin. A cell counts as relaxed if no force is over 0.15 eV/Å. A learned potential proposes how the ions follow a strain or a field, and directions in which it slides are pinned. That can leave one cell's modulus a fifth too high. The moduli are Voigt's averages, an upper bound. Neighbours are counted within 1.32 times the cation's usual distance to its three nearest anions, and their means are over the cations. The mean bond length averages each kind of bond's median. The formation energy is from the elements' crystals and molecules, whose runs had their own cutoff and k-meshes, with no correction. The electrons' responses are plain r²SCAN's. ε∞ is from our DFT code, by perturbation theory on a 3×3×3 mesh, with the cells as VASP had relaxed them. The ions' part of κ is VASP's, with Born charges from a finite field at one k-point. The spectrum is VASP's, of independent electrons on a 3×3×3 mesh, with the empty bands raised by HSE06's shift. Tauc's line is fitted where α is 30,000 to 200,000 per cm, and no gap is given where it ends well below the cells' lowest transitions. The index is at 633 nm, from our DFT code's ε∞, with that spectrum's dispersion.", "check_against_measurements": {"summary": "Against measurements on dense films and bulk glasses of oxides and oxynitrides, this method's mean error, and its root-mean-square error in a change, were: density 1% low and 5% (45 cases); Young's modulus 18% low and 21% (29 cases); index 1% high and 3% (34 cases); dielectric constant κ 3% low and 37% (76 cases); Tauc gap 13% low and 23% (31 cases, and 1 with no value). Over amorphous materials of all sorts, they were 1% high and 2% for 50 bond lengths, and 1% high and 13% for 53 coordination numbers. No formation energy or thermal conductivity was compared. Those cases had ε∞ from VASP's finite field at one k-point, so the index and κ with our DFT code's ε∞ haven't been compared with measurements.", "properties": {"density": {"bar": "met", "least_change_taken_as_resolved": "12%"}, "Young's modulus": {"bar": "missed, with an error in a change of 21% (23% among films), against a bar of 11% and 64% for predicting no change", "least_change_taken_as_resolved": "26%"}, "refractive index": {"bar": "missed, with an error in a change of 4.1% among films, against a bar of 3.5% and 19% for predicting no change", "least_change_taken_as_resolved": "7%"}, "dielectric constant κ": {"bar": "missed, with an error in a change of 37% (45% among films), against a bar of 15% and 90% for predicting no change", "least_change_taken_as_resolved": "57%"}, "mean bond length": {"bar": "missed, with an error in a change of 2.7% among films, against a bar of 2% and 22% for predicting no change", "least_change_taken_as_resolved": "4%"}, "mean coordination number": {"bar": "missed, with an error in a change of 13% (15% among films), against a bar of 10% and 69% for predicting no change", "least_change_taken_as_resolved": "17%"}}}, "atoms_in_the_cell": {"In": 12, "O": 66, "Sn": 24}, "density_g_per_cm3": 6.735, "youngs_modulus_gpa": 118.307, "mean_coordination": 5.833, "mean_bond_length_angstrom": 2.099, "formation_energy_ev_per_atom": -1.772, "static_dielectric_constant": 15.637, "refractive_index": 2.157, "bulk_modulus_gpa": 110.872, "shear_modulus_gpa": 44.74, "electronic_dielectric_constant": 4.396, "hse06_gap_between_levels_at_gamma_ev": 2.269, "failures": [], "structure_from_the_learned_potential": {"cubic_cell_side_angstrom": 10.941, "positions_angstrom": {"In": [[1.944, 10.06, 5.881], [2.565, 5.301, 6.99], [9.823, 2.97, 0.691], [7.407, 7.688, 1.08], [5.318, 6.598, 3.637], [6.413, 5.257, 6.482], [3.787, 9.549, 2.658], [10.306, 10.618, 9.369], [4.161, 6.24, 0.569], [6.677, 0.709, 4.588], [0.989, 5.002, 10.157], [9.877, 10.791, 5.764]], "O": [[2.324, 2.403, 3.349], [7.848, 2.886, 9.161], [10.756, 3.107, 7.072], [9.889, 5.973, 7.667], [3.378, 1.82, 0.229], [5.805, 2.279, 10.752], [3.702, 7.42, 2.363], [9.116, 7.349, 2.295], [2.988, 10.071, 9.277], [6.064, 10.628, 9.401], [4.982, 1.881, 5.23], [9.738, 1.673, 2.807], [7.779, 3.606, 0.916], [4.977, 2.255, 8.163], [2.457, 8.313, 7.228], [6.981, 0.432, 1.119], [5.894, 5.645, 1.799], [10.636, 10.147, 2.348], [6.409, 7.267, 5.59], [3.822, 6.948, 5.021], [8.184, 10.217, 3.825], [8.474, 9.111, 6.343], [5.549, 4.616, 4.476], [8.16, 6.11, 10.78], [4.144, 9.914, 5.953], [1.203, 6.332, 5.574], [5.647, 7.772, 0.105], [0.716, 0.612, 4.828], [5.115, 0.117, 3.143], [0.099, 9.051, 5.495], [4.568, 5.984, 7.302], [4.291, 10.305, 0.669], [9.363, 6.881, 4.885], [8.839, 9.275, 0.677], [8.065, 8.435, 9.203], [2.617, 0.869, 6.972], [2.752, 5.039, 3.422], [6.594, 8.133, 3.04], [2.206, 10.852, 1.897], [10.882, 7.035, 10.638], [10.729, 8.394, 8.314], [1.606, 6.186, 8.6], [2.857, 3.56, 6.064], [2.328, 9.055, 4.019], [9.273, 1.007, 0.082], [5.516, 8.526, 8.155], [2.283, 3.493, 8.84], [8.478, 0.202, 8.595], [7.337, 2.328, 3.478], [0.753, 9.519, 10.668], [10.118, 4.095, 9.763], [7.514, 5.294, 8.356], [3.206, 7.713, 10.317], [8.163, 4.042, 6.113], [0.653, 7.054, 2.618], [0.815, 2.266, 1.278], [8.626, 1.423, 5.564], [8.246, 4.764, 3.45], [4.828, 2.967, 2.443], [10.739, 4.092, 4.041], [5.043, 4.765, 10.119], [2.556, 4.759, 0.568], [10.806, 4.748, 1.47], [0.15, 0.179, 7.456], [6.432, 0.043, 6.596], [0.914, 1.171, 9.716]], "Sn": [[10.639, 8.392, 1.286], [7.241, 9.669, 7.903], [10.658, 7.384, 6.418], [1.603, 3.917, 2.208], [9.155, 3.948, 7.883], [9.285, 6.959, 9.314], [3.842, 3.32, 4.38], [9.037, 3.029, 4.471], [1.689, 8.189, 9.117], [2.241, 0.174, 10.861], [4.587, 0.819, 6.873], [4.414, 7.969, 6.618], [5.061, 1.189, 1.422], [4.728, 9.156, 9.97], [9.976, 5.761, 3.159], [7.045, 4.505, 10.188], [8.783, 10.936, 1.938], [1.206, 1.947, 7.832], [6.615, 3.944, 2.591], [0.818, 0.941, 2.91], [7.925, 8.274, 4.548], [7.367, 1.111, 10.08], [4.082, 3.023, 9.723], [2.194, 7.046, 3.884]]}}, "structure_relaxed_by_dft": {"cubic_cell_side_angstrom": 10.921, "positions_angstrom": {"In": [[1.949, 10.037, 5.861], [2.548, 5.27, 7.0], [9.814, 2.96, 0.683], [7.387, 7.678, 1.079], [5.306, 6.577, 3.62], [6.388, 5.237, 6.468], [3.802, 9.525, 2.663], [10.286, 10.607, 9.346], [4.154, 6.233, 0.562], [6.665, 0.709, 4.586], [0.983, 4.999, 10.144], [9.849, 10.759, 5.751]], "O": [[2.335, 2.381, 3.342], [7.831, 2.877, 9.128], [10.738, 3.13, 7.048], [9.856, 5.967, 7.657], [3.371, 1.819, 0.231], [5.793, 2.293, 10.732], [3.689, 7.4, 2.351], [9.091, 7.341, 2.306], [2.976, 10.067, 9.271], [6.033, 10.626, 9.369], [4.975, 1.884, 5.242], [9.729, 1.677, 2.797], [7.773, 3.589, 0.908], [4.957, 2.265, 8.154], [2.451, 8.304, 7.218], [6.966, 0.432, 1.107], [5.895, 5.634, 1.781], [10.613, 10.13, 2.354], [6.405, 7.247, 5.585], [3.818, 6.93, 5.007], [8.178, 10.189, 3.818], [8.457, 9.076, 6.334], [5.537, 4.6, 4.469], [8.149, 6.098, 10.768], [4.155, 9.884, 5.936], [1.199, 6.312, 5.564], [5.634, 7.76, 0.101], [0.717, 0.619, 4.832], [5.113, 0.122, 3.149], [0.103, 9.029, 5.473], [4.548, 5.957, 7.292], [4.3, 10.287, 0.681], [9.354, 6.859, 4.879], [8.823, 9.26, 0.671], [8.031, 8.404, 9.19], [2.621, 0.851, 6.967], [2.752, 5.026, 3.41], [6.567, 8.13, 3.036], [2.206, 10.817, 1.9], [10.862, 7.028, 10.635], [10.703, 8.392, 8.305], [1.587, 6.191, 8.589], [2.816, 3.534, 6.055], [2.325, 9.035, 4.008], [9.256, 1.003, 0.074], [5.491, 8.508, 8.149], [2.27, 3.502, 8.816], [8.455, 0.19, 8.576], [7.333, 2.312, 3.458], [0.747, 9.51, 10.66], [10.093, 4.089, 9.738], [7.479, 5.285, 8.335], [3.188, 7.704, 10.308], [8.145, 4.04, 6.088], [0.655, 7.044, 2.606], [0.828, 2.238, 1.258], [8.612, 1.423, 5.561], [8.239, 4.755, 3.43], [4.82, 2.961, 2.438], [10.734, 4.079, 4.036], [5.031, 4.776, 10.088], [2.578, 4.723, 0.549], [10.808, 4.733, 1.462], [0.138, 0.19, 7.436], [6.431, 0.041, 6.588], [0.907, 1.19, 9.681]], "Sn": [[10.617, 8.386, 1.295], [7.222, 9.638, 7.888], [10.641, 7.371, 6.413], [1.627, 3.888, 2.186], [9.127, 3.948, 7.859], [9.277, 6.951, 9.313], [3.832, 3.313, 4.383], [9.028, 3.022, 4.461], [1.684, 8.191, 9.104], [2.213, 0.195, 10.849], [4.591, 0.809, 6.878], [4.404, 7.943, 6.608], [5.056, 1.188, 1.423], [4.714, 9.15, 9.961], [9.97, 5.749, 3.157], [7.03, 4.499, 10.168], [8.761, 0.006, 1.934], [1.205, 1.952, 7.785], [6.609, 3.931, 2.58], [0.823, 0.931, 2.912], [7.913, 8.247, 4.534], [7.349, 1.116, 10.05], [4.061, 3.038, 9.713], [2.19, 7.029, 3.878]]}}, "run_times": ["r²SCAN response to a field in our DFT code, 4 runs (97 to 102 atoms): 28 to 34 s each on one H100."]}